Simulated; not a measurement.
{"formula": "Zn2GeSiP4", "space_group": "I-4", "property": "elastic stiffness", "method": {"name": "r²SCAN, from the stresses under strains of about 1% with the atoms relaxed, at 0 K", "program": "dft", "known_error": "In our tests of r²SCAN on semiconductors and insulators without moments, the bulk modulus was typically 6% from the measured one (167 crystals), and the shear modulus 4%, mostly too high (57)."}, "notes": ["The constants are the independent ones, in Voigt's notation, with x along a and y in the plane of a and b.", "The first three moduli are a polycrystal's, as Hill's means of Reuss's and Voigt's bounds, and they give the sound speeds and the Debye temperature. The hydrostatic bulk modulus is a single crystal's, in the limit of zero pressure. The minimum conductivity is Cahill's estimate of what vibrations alone would carry in the same solid fully disordered, at high temperature, and isn't the crystal's.", "An elastically stable crystal can still have unstable vibrations.", "The remaining notes are on the crystal's structure and ground state.", "The gap in r²SCAN is typically 20 to 30% too narrow, by our tests."], "values": {"bulk_modulus_GPa": 88.9, "shear_modulus_GPa": 57.4, "young_modulus_GPa": 142, "poisson_ratio": 0.23, "elastically_stable": true, "elastic_constants_GPa": {"C11": 142, "C12": 59.9, "C13": 63.7, "C33": 141, "C44": 74.1, "C66": 72.3, "C16": 0.6}, "density_g_per_cm3": 3.8, "hydrostatic_bulk_modulus_GPa": 88.9, "bulk_modulus_bounds_GPa": [88.9, 88.9], "shear_modulus_bounds_GPa": [54.8, 60.0], "universal_anisotropy_index": 0.48, "bulk_over_shear_modulus": 1.55, "young_moduli_along_x_y_z_GPa": [105, 105, 101], "linear_compressibilities_along_x_y_z_per_TPa": [3.78, 3.78, 3.68], "longitudinal_sound_speed_km_per_s": 6.6, "transverse_sound_speed_km_per_s": 3.88, "mean_sound_speed_km_per_s": 4.31, "debye_temperature_K": 477, "minimum_lattice_thermal_conductivity_W_per_m_K": 1.1}, "structure": {"cell": {"a": 5.412, "c": 10.595}, "sites": [["Zn", "2a", 0, 0, 0], ["Zn", "2c", 0, 0.5, 0.25], ["Ge", "2b", 0, 0, 0.5], ["Si", "2d", 0, 0.5, 0.75], ["P", "8g", 0.2395, 0.2562, 0.6277]], "relaxed_in": "r²SCAN", "starting_structure": "a calculated one from the Open Quantum Materials Database"}, "ground_state": {"method": "r²SCAN", "program": "dft", "energy_above_hull_meV_per_atom": 0, "magnetic_order": "none"}, "run_times": {"this_property": ["r²SCAN relaxation in a fixed cell for the elastic constants, 4 runs (8 atoms, 128 k-points): from 13 s to 17 s (both of those: 4 steps) on 16 vCPUs, summing to 62 s."]}}